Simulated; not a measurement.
{"layers_of": "N(CH3)2", "formula": "C2H6N", "series": "Only the coverage changes.", "face": "TaSi₂(10-12)", "about": "Part of a network of reactions for the thermal atomic layer deposition of TaSi2 on itself. The slab was cut from the crystal at rev-vdW-DF2's lattice (a = 4.800, c = 6.586 Å), and is 7.6 Å thick, with its lowest 52% of atoms held and Si outermost. In rev-vdW-DF2 it had the lowest surface energy of 24 endings of 6 low-index faces that aren't polar, each in its smallest cell, at chemical potentials midway between those of the film's equilibria with its two neighbouring solids. In rev-vdW-DF2's tests of this slab with Cl, CO and an adatom, a finer k-mesh than the energies' moved an energy of adsorption by up to 0.009 eV (0.6%), a wider cell (where the site was the same) by 0.01 eV (0.7%), and more held layers by 0.06 eV (3.8%), where the percentages are of those energies' mean size.", "method": "Plane-wave PAW DFT in our DFT code. rev-vdW-DF2 made the structures and vibrations, from starts that learned potentials proposed, and r²SCAN+rVV10, optB88-vdW and RPBE are single points on those structures. optB88-vdW is close kin to rev-vdW-DF2, so their agreement shows little. RPBE has no dispersion, so it binds large fragments too weakly, to the slab and to each other. A star marks what is adsorbed. Energies are electronic, with no zero-point energy unless they say so. PET-MAD ran with D3 dispersion. The slab is Ta27Si60, with its lowest 45 atoms held, in a cell of 1.53 nm² by 25 Å, with a dipole correction. Its k-mesh is 2×2 shifted for structures and 3×3 shifted for energies, which are extrapolated from a Gaussian smearing of 0.2 eV. Each energy had a search for lower electronic states. rev-vdW-DF2's also tested for a magnet, and the other methods have spin only where it found one. Each layer is the lowest that was found with every copy whole and touching the slab, and with no atom of the slab over about 1.8 Å from its site. It has to repeat with the cell, so an order that doesn't fit is missed. Copies may not come within bonding distance, of about 1.25 single bonds, except by metal, Si or B atoms, or as bare P. Nothing here tests a layer against breaking up, or against a compound of the film.", "known_errors": ["Against 9 binding energies of H, O and small molecules on Ru, Rh and Ir, derived from measurements, the mean absolute error was 0.33 eV (29% of the mean size) in rev-vdW-DF2, 0.49 (43%) in r²SCAN+rVV10, 0.33 (29%) in optB88-vdW and 0.29 (25%) in RPBE. In rev-vdW-DF2, all of them were too strong. RPBE's error is mostly that of NH₃ and two alkanes, which it binds too weakly or not at all. In rev-vdW-DF2, 7 differences between them of over 0.2 eV (0.61 on average) were 25% off, and 100% had the right sign. So rev-vdW-DF2 missed our pass mark (0.2 eV and 25%, with differences under 50% off and 85% right in sign). Trends between faces are barely tested. No measured case had a halogen, a precursor or a large ligand, or was on Mo or a compound.", "Against the 7 densest layers seen in vacuum on Ru and Rh, the mean absolute error was 0.10 of a layer (17% of the mean size) in rev-vdW-DF2, 0.14 (23%) in r²SCAN+rVV10, 0.10 (17%) in optB88-vdW and 0.08 (14%) in RPBE. Ours end where one more molecule binds by under 30 kT, partly at assumed temperatures, and Cl's and Br's were 56% and 31% too dense in rev-vdW-DF2, though slow sticking may limit the measured ones. Against 2 measured falls of binding with coverage on Ru, the mean absolute error was 0.18 eV (41% of the mean size) in rev-vdW-DF2, 0.15 (34%) in r²SCAN+rVV10, 0.18 (40%) in optB88-vdW and 0.07 (16%) in RPBE. So rev-vdW-DF2 met our pass mark (20% in the layers, and 0.2 eV and 50% in the falls). No measured case was of a large ligand, or on Mo or a compound.", "For 42 random fragments and faces, a search twice as long from another seed differed by 0.010 eV a copy on average over 216 counts (4% of their mean change with coverage), and 0.24 at worst, where no atom of the slab had moved by over 0.8 Å. Where one had, it was 0.037 eV a copy on average over 69 counts (11% of their mean change with coverage), and 0.23 at worst.", "In 54 random cases with no spin in the narrower cells, VASP's r²SCAN+rVV10 gave the changes in a copy's mean energy with coverage within 0.011 eV of this program's on average (2.4% of their mean size), and 0.05 eV at worst."], "search": "At each count the learned potential PET-MAD began 48 to 112 relaxations, of ordered and random arrangements and of changes to the lowest. Another learned potential also ranked the lowest, with short anneals. DFT relaxed up to 4 of each count, and a lower one may exist.", "reaction": "2 CH4(g) + NH3(g) → N(CH3)2* + 2.5 H2(g)", "how_to_read": "A further copy's energy is the mean for those added since the row before. Structures have z from the clean slab's highest atom, and leave out H. Distances between copies leave out H.", "clean_face_in_rev-vdW-DF2": {"sides_Å": [[14.3, 0.0], [-4.64, 10.68]], "repeats_of_its_smallest_cell": 3, "work_function_eV": 4.94, "highest_atoms_Å": "Si 5.92 6.02 -2.36; Si 2.70 2.46 -2.36; Si 9.14 9.58 -2.36; Si 8.87 4.92 -1.91; Si 5.65 1.36 -1.91; Si -2.21 8.48 -1.91; Si 10.40 1.93 -1.41; Si 2.54 9.04 -1.41; Si -0.68 5.49 -1.41; Ta 6.73 8.53 -1.60; Ta 3.51 4.97 -1.60; Ta 0.29 1.41 -1.60; Ta 6.55 3.79 -1.23; Ta 3.32 0.23 -1.23; Ta 9.77 7.35 -1.23; Ta 7.91 0.91 -0.78; Ta 0.05 8.03 -0.78; Ta 11.13 4.47 -0.78; Si 12.21 0.26 -0.68; Si 4.35 7.38 -0.68; Si 1.12 3.83 -0.68; Si 7.38 6.23 -0.38; Si 4.16 2.67 -0.38; Si -3.71 9.79 -0.38; Si 4.90 9.77 -0.04; Si 1.68 6.21 -0.05; Si 12.76 2.65 -0.04; Si 8.87 3.31 0.00; Si 1.00 10.43 0.00; Si -2.22 6.87 0.00"}, "layers": [{"copies": 1, "per_nm²": 0.7, "each_further_copy_eV": {"rev-vdW-DF2": 0.6, "r²SCAN+rVV10": 0.73, "optB88-vdW": 0.56, "RPBE": 1.83, "range": "1.27 eV, 137% of their mean size (0.17 eV without RPBE)", "signs": "agree"}, "in_rev-vdW-DF2": {"copies_by_their_bonds": {"N to 1 Si and 1 Ta": 1}, "bonds_to_the_slab_Å": {"N–Si": "1.84", "N–Ta": "2.35"}, "mean_bader_charge_e": -0.72, "work_function_eV": 4.4, "largest_move_of_a_slab_atom_Å": 0.18, "structure_Å": "C 1.61 12.18 2.06; N 2.04 11.05 1.21; C 2.54 9.98 2.12"}}, {"copies": 2, "per_nm²": 1.3, "each_further_copy_eV": {"rev-vdW-DF2": 0.66, "r²SCAN+rVV10": 0.81, "optB88-vdW": 0.61, "RPBE": 1.91, "range": "1.30 eV, 130% of their mean size (0.20 eV without RPBE)", "signs": "agree"}, "mean_of_all_copies_eV": {"rev-vdW-DF2": 0.63, "r²SCAN+rVV10": 0.77, "optB88-vdW": 0.59, "RPBE": 1.87}, "in_rev-vdW-DF2": {"copies_by_their_bonds": {"N to 1 Si and 1 Ta": 2}, "bonds_to_the_slab_Å": {"N–Si": "1.84 to 1.85", "N–Ta": "2.35 to 2.37"}, "to_the_nearest_other_copy_Å": "4.43", "mean_bader_charge_e": -0.74, "work_function_eV": 3.96, "largest_move_of_a_slab_atom_Å": 0.2, "structure_Å": "C -1.59 8.65 2.06; N -1.18 7.51 1.22; C -0.66 6.45 2.12; C 10.39 2.84 2.12; N 9.89 3.91 1.22; C 9.45 5.03 2.08"}}, {"copies": 3, "per_nm²": 2.0, "each_further_copy_eV": {"rev-vdW-DF2": 0.69, "r²SCAN+rVV10": 0.84, "optB88-vdW": 0.63, "RPBE": 1.96, "range": "1.33 eV, 129% of their mean size (0.21 eV without RPBE)", "signs": "agree"}, "mean_of_all_copies_eV": {"rev-vdW-DF2": 0.65, "r²SCAN+rVV10": 0.79, "optB88-vdW": 0.6, "RPBE": 1.9}, "in_rev-vdW-DF2": {"copies_by_their_bonds": {"N to 1 Si and 1 Ta": 3}, "bonds_to_the_slab_Å": {"N–Si": "1.85", "N–Ta": "2.37"}, "to_the_nearest_other_copy_Å": "4.39", "mean_bader_charge_e": -0.75, "work_function_eV": 3.6, "largest_move_of_a_slab_atom_Å": 0.22, "structure_Å": "C 6.25 1.50 2.09; N 6.67 0.37 1.23; C 7.20 -0.69 2.12; C -1.62 8.61 2.09; N -1.19 7.49 1.23; C -0.67 6.43 2.12; C 9.47 5.06 2.09; N 9.89 3.93 1.23; C 10.42 2.87 2.12"}}, {"copies": 4, "per_nm²": 2.6, "each_further_copy_eV": {"rev-vdW-DF2": 1.19, "r²SCAN+rVV10": 1.41, "optB88-vdW": 1.05, "RPBE": 2.32, "range": "1.27 eV, 85% of their mean size (0.36 eV without RPBE)", "signs": "agree"}, "mean_of_all_copies_eV": {"rev-vdW-DF2": 0.79, "r²SCAN+rVV10": 0.95, "optB88-vdW": 0.71, "RPBE": 2.0}, "in_rev-vdW-DF2": {"copies_by_their_bonds": {"N to 1 Si and 1 Ta": 3, "N to 1 Si": 1}, "bonds_to_the_slab_Å": {"N–Si": "1.79 to 1.85", "N–Ta": "2.36 to 2.39"}, "to_the_nearest_other_copy_Å": "3.37 to 4.37", "mean_bader_charge_e": -0.75, "work_function_eV": 3.56, "largest_move_of_a_slab_atom_Å": 0.58, "structure_Å": "C 3.92 6.37 2.41; N 2.64 5.95 1.86; C 2.22 4.70 2.45; C 6.24 1.49 2.09; N 6.67 0.38 1.23; C 7.22 -0.68 2.11; C -1.59 8.63 2.08; N -1.19 7.49 1.23; C -0.68 6.43 2.13; C 9.47 5.05 2.09; N 9.90 3.94 1.22; C 10.45 2.88 2.10"}}, {"copies": 6, "per_nm²": 3.9, "each_further_copy_eV": {"rev-vdW-DF2": 1.29, "r²SCAN+rVV10": 1.48, "optB88-vdW": 1.16, "RPBE": 2.58, "range": "1.42 eV, 87% of their mean size (0.32 eV without RPBE)", "signs": "agree"}, "mean_of_all_copies_eV": {"rev-vdW-DF2": 0.95, "r²SCAN+rVV10": 1.12, "optB88-vdW": 0.86, "RPBE": 2.2}, "in_rev-vdW-DF2": {"copies_by_their_bonds": {"N to 1 Si and 1 Ta": 3, "N to 1 Si": 3}, "bonds_to_the_slab_Å": {"N–Si": "1.75 to 1.86", "N–Ta": "2.36 to 2.42"}, "to_the_nearest_other_copy_Å": "3.13 to 3.50", "mean_bader_charge_e": -0.75, "work_function_eV": 3.4, "largest_move_of_a_slab_atom_Å": 0.34, "structure_Å": "C 7.27 -0.56 2.13; N 6.68 0.44 1.21; C 6.19 1.55 2.05; C 9.62 4.96 2.15; N 9.89 3.83 1.25; C 10.18 2.65 2.11; C -0.36 0.96 2.35; N -0.94 2.20 1.88; C -0.93 3.21 2.92; C 6.15 5.51 2.08; N 6.98 6.46 1.37; C 7.21 7.68 2.12; C -1.69 8.73 2.01; N -1.25 7.56 1.23; C -0.83 6.54 2.21; C 2.46 6.69 2.87; N 2.27 5.67 1.87; C 2.63 4.35 2.34"}}, {"copies": 7, "per_nm²": 4.6, "mean_of_all_copies_eV": {"rev-vdW-DF2": 1.09, "r²SCAN+rVV10": 1.26, "optB88-vdW": 0.99, "RPBE": 2.39}, "in_rev-vdW-DF2": {"copies_by_their_bonds": {"N to 1 Si": 4, "N to 1 Si and 1 Ta": 3}, "bonds_to_the_slab_Å": {"N–Si": "1.75 to 1.86", "N–Ta": "2.37 to 2.48"}, "to_the_nearest_other_copy_Å": "3.02 to 3.34", "mean_bader_charge_e": -0.76, "work_function_eV": 3.34, "largest_move_of_a_slab_atom_Å": 0.84, "structure_Å": "C 1.10 3.09 2.28; N -0.31 3.10 1.92; C -1.12 3.37 3.09; C 5.44 8.32 2.49; N 5.89 9.52 1.82; C 6.63 10.39 2.71; C 6.21 1.54 2.04; N 6.69 0.42 1.21; C 7.25 -0.59 2.14; C -0.87 6.36 2.13; N -1.18 7.48 1.22; C -1.45 8.65 2.08; C -4.97 8.48 1.74; N -4.20 9.63 1.31; C -3.99 10.63 2.33; C 3.92 5.31 2.17; N 2.81 6.21 1.89; C 2.26 6.79 3.10; C 9.27 4.93 2.12; N 9.78 3.85 1.25; C 10.10 2.69 2.11"}}, {"copies": 8, "per_nm²": 5.2, "mean_of_all_copies_eV": {"rev-vdW-DF2": 1.27, "r²SCAN+rVV10": 1.43, "optB88-vdW": 1.17, "RPBE": 2.65}, "in_rev-vdW-DF2": {"copies_by_their_bonds": {"N to 1 Si": 5, "N to 1 Si and 1 Ta": 3}, "bonds_to_the_slab_Å": {"N–Si": "1.76 to 1.87", "N–Ta": "2.35 to 2.41"}, "to_the_nearest_other_copy_Å": "3.03 to 3.12", "mean_bader_charge_e": -0.76, "work_function_eV": 3.21, "largest_move_of_a_slab_atom_Å": 0.85, "structure_Å": "C 6.62 4.60 1.74; N 6.93 5.94 1.31; C 7.06 6.88 2.41; C 1.16 3.14 2.25; N -0.26 3.06 1.93; C -1.03 3.36 3.12; C 5.31 9.39 3.07; N 6.07 9.96 1.98; C 7.25 10.59 2.52; C 5.98 1.49 2.02; N 6.56 0.44 1.18; C 7.15 -0.53 2.10; C -0.82 6.30 2.08; N -1.12 7.45 1.20; C -1.25 8.62 2.08; C -4.49 8.47 1.98; N -3.99 9.69 1.38; C -3.59 10.70 2.35; C 3.67 5.37 2.24; N 2.57 6.23 1.90; C 2.19 7.01 3.06; C 9.73 4.97 2.10; N 9.91 3.81 1.22; C 10.15 2.62 2.08"}}, {"copies": 9, "per_nm²": 5.9, "mean_of_all_copies_eV": {"rev-vdW-DF2": 1.5, "r²SCAN+rVV10": 1.64, "optB88-vdW": 1.4, "RPBE": 2.94}, "in_rev-vdW-DF2": {"copies_by_their_bonds": {"N to 1 Si": 5, "C to 1 Ta; H to 1 Ta; N to 1 Si": 2, "N to 1 Si and 1 Ta": 2}, "bonds_to_the_slab_Å": {"C–Ta": "2.66 to 2.73", "H–Ta": "2.03 to 2.08", "N–Si": "1.75 to 1.85", "N–Ta": "2.37 to 2.45"}, "to_the_nearest_other_copy_Å": "3.04 to 3.16", "mean_bader_charge_e": -0.77, "work_function_eV": 3.02, "largest_move_of_a_slab_atom_Å": 0.85, "structure_Å": "C 9.80 8.24 1.85; N 10.08 9.55 1.30; C 10.11 10.57 2.32; C 6.21 4.77 1.27; N 7.15 5.84 1.29; C 7.65 6.19 2.61; C 10.39 4.58 1.69; N 9.33 3.61 1.73; C 8.77 3.40 3.06; C -0.82 6.30 2.05; N -1.17 7.42 1.17; C -1.39 8.58 2.04; C 5.12 10.93 2.85; N 5.72 10.11 1.84; C 6.73 9.27 2.40; C 2.22 6.17 3.15; N 3.00 6.49 1.97; C 4.28 7.00 2.41; C 3.71 3.38 2.47; N 3.60 2.48 1.34; C 3.22 1.16 1.75; C 12.34 2.35 2.65; N 13.44 2.84 1.86; C 14.58 3.17 2.67; C 6.32 1.22 2.18; N 6.67 0.18 1.21; C 7.05 -1.02 1.99"}}, {"copies": 10, "per_nm²": 6.5, "mean_of_all_copies_eV": {"rev-vdW-DF2": 1.87, "r²SCAN+rVV10": 2.05, "optB88-vdW": 1.76, "RPBE": 3.37}, "in_rev-vdW-DF2": {"copies_by_their_bonds": {"N to 1 Si": 6, "N to 1 Si and 1 Ta": 2, "H to 1 Ta; N to 1 Si": 1, "C to 1 Ta; H to 1 Ta; N to 1 Si": 1}, "bonds_to_the_slab_Å": {"C–Ta": "2.75", "H–Ta": "2.06", "N–Si": "1.76 to 1.87", "N–Ta": "2.37 to 2.38"}, "to_the_nearest_other_copy_Å": "2.79 to 3.12", "mean_bader_charge_e": -0.76, "work_function_eV": 3.29, "largest_move_of_a_slab_atom_Å": 1.11, "structure_Å": "C 5.77 9.76 3.30; N 6.16 9.73 1.89; C 7.61 9.63 1.83; C 1.79 6.37 3.06; N 2.68 6.53 1.93; C 4.00 6.83 2.43; C 2.68 1.55 1.21; N 3.68 2.55 1.17; C 3.70 3.43 2.33; C 12.93 5.42 2.14; N 11.77 5.58 1.28; C 10.62 5.48 2.17; C -3.89 10.51 2.50; N -3.93 9.57 1.41; C -3.99 8.24 1.94; C 6.46 1.38 1.97; N 6.65 0.17 1.13; C 7.38 -0.81 1.97; C -1.70 2.13 2.75; N -0.64 2.60 1.89; C 0.46 3.14 2.66; C -0.67 8.64 3.00; N -0.29 9.94 2.49; C -0.32 10.86 3.61; C 9.46 1.87 2.79; N 8.98 3.06 2.11; C 8.40 3.89 3.14; C 6.19 4.81 1.25; N 7.14 5.89 1.19; C 7.12 6.76 2.37"}}, {"copies": 12, "per_nm²": 7.9, "mean_of_all_copies_eV": {"rev-vdW-DF2": 2.57, "r²SCAN+rVV10": 2.74, "optB88-vdW": 2.48, "RPBE": 4.16}, "in_rev-vdW-DF2": {"copies_by_their_bonds": {"N to 1 Si": 6, "C to 1 Si; N to 2 Si": 3, "C to 1 Ta; H to 1 Ta (×2); N to 1 Si": 3}, "bonds_to_the_slab_Å": {"C–Si": "2.31", "C–Ta": "2.51", "H–Ta": "2.10 to 2.15", "N–Si": "1.80 to 2.02"}, "to_the_nearest_other_copy_Å": "2.55 to 2.84", "mean_bader_charge_e": -0.81, "work_function_eV": 2.95, "largest_move_of_a_slab_atom_Å": 1.33, "structure_Å": "C -0.09 4.96 2.00; N 0.27 4.07 0.87; C 1.23 3.00 1.13; C -2.15 11.02 1.16; N -3.29 10.18 1.26; C -3.56 9.67 2.59; C 3.13 8.52 2.01; N 3.49 7.63 0.87; C 4.45 6.56 1.14; C 8.94 7.46 1.16; N 7.79 6.63 1.26; C 7.52 6.11 2.59; C -0.45 1.47 2.97; N -1.11 2.71 2.68; C -1.51 3.28 3.95; C 5.99 8.59 2.97; N 5.33 9.83 2.68; C 4.93 10.41 3.94; C 11.00 1.40 2.00; N 11.36 0.51 0.87; C 12.32 -0.56 1.13; C -3.50 6.31 2.97; N -2.39 6.82 2.20; C -1.38 7.16 3.16; C 5.72 3.90 1.16; N 4.57 3.07 1.26; C 4.30 2.55 2.59; C 2.77 5.03 2.97; N 2.11 6.27 2.68; C 1.71 6.85 3.95; C 9.71 3.60 3.16; N 8.69 3.26 2.20; C 7.58 2.76 2.97; C -0.28 9.87 2.97; N 0.83 10.38 2.19; C 1.84 10.73 3.15"}}], "denser_layers": "The search stopped once further copies bound over 3.5 eV more weakly than a lone one on PET-MAD. Beyond 9 in the cell further copies bind over 3.5 eV more weakly than a lone one in rev-vdW-DF2, so those rows are forced packings. A real layer may saturate well before that, or take up more by rebuilding the face further.", "whether_the_methods_agree_on_further_copies": {"margin_eV": 0.05, "on_each_member's_sign": {"agree": 5, "disagree": 0}, "on_each_pair's_order": {"agree": 9, "disagree": 0, "too_close_to_tell": 1}}, "doubts": ["Some of these results are doubtful; see the notes after them."], "notes_on_the_results": {"doubts": ["With 7, 8, 9, 10, 12 in the cell, atoms of the slab move by up to 1.3 Å, which the listed structures don't show. So those energies include a lifting of atoms or a rebuilding of the face, which wasn't searched for itself. They can lie several eV a cell above the lowest, so no further copy's energy is listed between such a row and the next."]}, "run_times": ["a search for a fragment's layers with the learned potential PET-MAD (195 atoms): 5,855 s on 16 vCPUs (Intel Xeon).", "anneals by molecular dynamics, and relaxations with a learned potential, and not DFT, 10 runs (96 to 195 atoms): 89 to 148 s each on one shared H100.", "relaxations with a learned potential, and not DFT, 10 runs (96 to 195 atoms): 1 to 6 s each on one shared H100.", "rev-vdW-DF2 relaxation of a slab in our DFT code, 40 runs (87 to 195 atoms): 36 to 769 s each on 16 vCPUs (AMD EPYC).", "rev-vdW-DF2 single point on a slab in our DFT code, with a search for lower electronic states, 12 runs (87 to 195 atoms): 24 to 672 s each on 16 vCPUs (AMD EPYC, Intel Xeon).", "r²SCAN+rVV10 single point on a slab in our DFT code, with a search for lower electronic states, 11 runs (87 to 195 atoms): 135 to 533 s each on 16 vCPUs (AMD EPYC, Intel Xeon).", "optB88-vdW single point on a slab in our DFT code, with a search for lower electronic states, 11 runs (87 to 195 atoms): 43 to 128 s each on 16 vCPUs (AMD EPYC).", "RPBE single point on a slab in our DFT code, with a search for lower electronic states, 11 runs (87 to 195 atoms): 48 to 119 s each on 16 vCPUs (AMD EPYC)."]}